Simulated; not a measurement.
{"formula": "Ag2InGa", "space_group": "R3m", "property": "plasma frequency and Fermi velocity", "method": {"name": "r²SCAN", "program": "The DFT code and BoltzTraP2 26.3.1", "known_error": "In our tests on 28 metals, its plasma frequencies missed the measured ones by 13% in the median and were mostly too high, most of all in the magnets Fe and FeSn, at 1.7 and 2.6 times the measured."}, "notes": ["BoltzTraP2 interpolated the bands from 1914 irreducible k-points. The sums over the Fermi surface are at 300 K, without spin–orbit coupling. The plasma frequency is Drude's, unscreened. All electrons are taken to have one mean free path λ, which isn't calculated. Correlations that make electrons heavier are left out."], "values": {"plasma_frequency_eV": 8.18, "rms_fermi_velocity_1e5_m_per_s": 12.1, "resistivity_times_mean_free_path_1e-16_ohm_m2": 9.26, "lowest_plasma_frequency_eV": 7.41, "highest_plasma_frequency_eV": 8.54, "resistivity_times_mean_free_path_along_best_axis_1e-16_ohm_m2": 8.44, "resistivity_times_mean_free_path_along_worst_axis_1e-16_ohm_m2": 11.5}, "structure": {"cell": {"a": 3.105, "c": 27.173}, "sites": [["Ag", "3a", 0, 0, 0], ["Ag", "3a", 0, 0, 0.1765], ["In", "3a", 0, 0, 0.4217], ["Ga", "3a", 0, 0, 0.5883]], "relaxed_in": "r²SCAN", "starting_structure": "a calculated one from the Alexandria database"}, "ground_state": {"method": "r²SCAN", "program": "dft", "energy_above_hull_meV_per_atom": 91, "magnetic_order": "none"}, "notes_on_the_results": {"notes": ["The plasma frequency is 8.54 eV in the ab plane and 7.41 along c, with a root mean square of 8.18. On their own k-mesh, these sums have 0.33 states per eV and atom at the Fermi level.", "The resistivity times λ is 8.44 × 10⁻¹⁶ Ω m² in the ab plane and 11.5 along c, with a harmonic mean of 9.26."]}, "run_times": {"this_property": ["r²SCAN single point with band energies, 5 runs (4 atoms, 675 k-points): from 10 s (bands at 111 k-points) to 32 s (bands at 264 k-points) on 4 vCPUs (AMD EPYC), summing to 1.8 min.", "r²SCAN single point with band energies, 2 runs (4 atoms, 675 k-points): 14 s (bands at 765 k-points) and 19 s (bands at 1,914 k-points) on 16 vCPUs (AMD EPYC).", "BoltzTraP2, band interpolation and Boltzmann transport, 4 runs (4 atoms, 4 bands): from 11 s (264 irreducible k-points) to 36 s (1,914 irreducible k-points) on 4 vCPUs (AMD EPYC), summing to 75 s.", "Together these used 21 vCPU-minutes."]}}